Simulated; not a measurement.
{"title": "A matched pair for the selective deposition of HfO₂: HfCp(OMe)₃, with Hacac as the inhibitor, on W(110) and on Si₃N₄", "precursor": "HfCp(OMe)₃ [(cyclopentadienyl)trimethoxohafnium]", "inhibitor": "Hacac [acetylacetone (enol)]", "co-reactant": "H₂O [water]", "series": ["Selective deposition: each precursor, after Hacac [acetylacetone (enol)], on two surfaces. The first is bare W(110), and the second is amorphous Si₃N₄ with 4.3 NH₂ and 4.3 NH per nm²", "Selective deposition: HfCp(OMe)₃ [(cyclopentadienyl)trimethoxohafnium], after each inhibitor, on two surfaces. The first is bare W(110), and the second is amorphous Si₃N₄ with 4.3 NH₂ and 4.3 NH per nm²"], "method": "Plane-wave PAW DFT, on periodic slabs. Learned potentials quenched any glass and proposed the poses and paths, and r²SCAN+rVV10 refined the lowest, so it gives the structures, bond lengths and charges. The other functionals' energies are single points on those structures, with hybrids only where the slab has a gap. A lower pose or path may exist, and only a few sorts of first reaction were searched. On a layer those were up to three sorts at what is left of the surface, and one attack on the inhibitor.", "known_errors": "Such calculations failed our test of whether they predict a measured selectivity. A kinetic rule, which we fixed beforehand, turned their energies into a call of growth on one surface, on the other, or with no selectivity. It was right for 22 of 50 published cases (44%), where always saying “no selectivity” is right for 25. Of the 25 selective cases it got 6 and had 3 backwards, and it called 9 of the other 25 selective. Where all the functionals agreed it was right for 19 of 38. On 24 further cases it got 11, as does that same guess. This tests the slabs, the energies and that rule together, and says nothing of any one energy's accuracy. The simpler comparisons of rates that are given here weren't tested themselves, and neither they nor the methods' agreement should be read as a forecast of whether or where a film grows. Each surface is one small, ideal patch, which is taken to stay as it is. A rate is that of the most reactive site that was found, however scarce, so a face with few such sites can seem as reactive as one with many. Steps, grain boundaries, dirt, later reactions, the precursor's decomposition in the gas and the growth of nuclei are left out, so a ratio of first steps' rates isn't a film's selectivity. This method's transition states missed our check against measurements: r²SCAN+rVV10 put 18 of 19, mostly of small molecules on silicon and metals, lower against the gas than experiments do, and was off by 0.38 eV on average (76% of their mean size, or 3.7 decades in a rate at 250 °C), and rev-vdW-DF2 by 0.30 eV (59%). A second check judged r²SCAN+rVV10's mean errors by pass marks that we fixed beforehand. Its measurements are mostly of small molecules, and its desorptions mostly of weakly bound ones, near 200 K. The 55 free-energy barriers to desorption from metals were 22% off, mostly too high, which passes, but is no better than guessing one value for all (rev-vdW-DF2 was 30% off, mostly too low, and misses). Without Au and Ag r²SCAN+rVV10's error is 32%, which would miss. The 31 on bare oxides and graphite were 18% off, which passes (rev-vdW-DF2 was 29% off, and misses). The 20 prefactors of desorption were 1.5 decades off, mostly too high, which only just passes, but is no better than guessing one value for all. The 16 free-energy barriers to a first reaction on metals were 26% off, mostly too low, which misses (rev-vdW-DF2 was 26% off, mostly too low, and misses). The 14 free-energy barriers to a layer's decomposition on metals were 51% off, mostly too high, which misses, and is no better than guessing one value for all (rev-vdW-DF2 was 50% off, and misses). The worst was four times too high, in a perfect layer that left its fragments no free site, and 3 more layers gave no value. The 10 chances that a precursor reacts at a collision were 4.2 decades off, too high in 8, which misses, and is no better than guessing one value for all (rev-vdW-DF2 was 4.0 decades off, too high in 8, and misses). About half of those references are our estimates from the dose that saturates a face, whereas the calculation is for its best site. The 12 chances that H₂ or CH₄ reacts at a collision with a metal were 1.6 decades off, too high in 12, which passes (rev-vdW-DF2 was 1.0 decades off, too high in 10, and passes). The 43 full layers' densities were 27% off, which misses. On metals the outcome was right for 42 of 43 molecules that react on heating, and 18 of 27 that leave whole, which misses. Another 5 of its slowest cases hadn't ended. No rate was checked for a precursor of Mo, Ru or Hf, on a native oxide, or for any precursor on a layer. The Si₃N₄ slab isn't in its lowest form. The values here count from the slab as it was prepared, unless they say otherwise.", "definitions": "Energies are electronic ones, in eV, with no zero-point term. A binding energy, a top and a reaction energy count from the surface and the molecule apart, and are negative where they lie lower. A reaction's top is its highest saddle, or what stands in for one, and its products may lie higher still. Its barrier is that top above the whole molecule's bound state, as it's given. No barrier was searched between that state and the gas or a path's start, so the desorption barrier is taken as the binding's size. A reaction's values are those of the site where its path was followed, and its product may lie lower at another. A table of the fastest reaction's rates takes each method's own fastest at each temperature. But on a layer each reaction's way in from the gas was followed too, and gives the top where it's the harder step. A layer's loss counts from the intact layer, with any co-reactant apart. It's that of one of the better-held molecules, so a weaker one may go sooner, and the last ones later. A method that has no value for it is given r²SCAN+rVV10's in the fates. Those and the uptakes are a freshly dosed layer's, before any co-reactant. A star marks what is bound to the surface, and ·H a molecule or ligand that has taken up a hydrogen.", "rates": {"about": "Rates are by transition-state theory, from each named method's energies on r²SCAN+rVV10's structures, with a value for each temperature. The spread is the range of the methods' logarithms. rev-vdW-DF2 and optB88-vdW are close kin, so their agreement shows little. Gases are ideal, with their translation, rigid rotation, symmetry number and spin. Calculated vibrations are r²SCAN+rVV10's harmonic ones, of the whole molecule and of the surface's light atoms that it engages. A small imaginary one counts as real, and any under 50 cm⁻¹ is raised to that. Estimated vibrations come from a rule of ours, which turns a gas's rigid motions into soft vibrations and is fitted to calculated ones, so their prefactors are only typical ones. On 919 calculated states, most of them outside that fit, it misses the free energy's thermal part by 12% on average (about 13-fold in a rate at 280 °C), and by far more with bulky ligands, so it's shifted to match a like calculated state where there is one. For a bulky precursor that is bonded or reacting on an insulator's layer, that shift instead comes from fits of ours to how tightly its structure is held, made on about 4,000 calculated states. With each face left out in turn, they miss those states' thermal part by 5% on average (about threefold in a rate at 250 °C). They're less sure in the most crowded states, and at a top that is no saddle. On a conductor's layer the same fits are used, and are less sure, since they were made on insulators. They're corrected there by half of their mean miss on the clean face, for that precursor or else for others. Every site is taken to cover 0.2 nm², to match the calculated one, to ignore its neighbours and to trap each molecule that strikes it while it's empty. Desorption follows from that by detailed balance. “At once” marks a constant over kT/h, about 10¹³ s⁻¹, where this theory fails and no spread is given. A reaction's rate is how fast an unreacted site is converted for good, if that were its only reaction. A product can fall back until its by-product leaves, or until a further step uses it up, which is assumed to take a second. Only the time that a site spends unreacted is counted, so a rate can exceed that step's. A layer's group that leaves as a molecule counts as lost only once it's in the gas. An H atom that splits off an arriving molecule on a metal is assumed not to return. The rate includes the wait for a molecule, so it can't exceed the collisions, and methods that all reach that limit may still differ on the barrier. Tunnelling, other conformers and a weakly bound molecule's free gliding are left out, so the spread isn't the whole error. These are single steps on an ideal face, and not rates of growth.", "celsius": [150, 250, 350], "pressures_Pa": {"precursor": 10, "inhibitor": 100, "co-reactant": 100}}, "surfaces": {"W(110)": {"is": "bare W(110)", "work_function_eV": {"r²SCAN+rVV10": 4.99}}, "Si₃N₄": {"is": "amorphous Si₃N₄ with 4.3 NH₂ and 4.3 NH per nm²", "note": "This is one patch of 1.2 nm² of one glass, whose sites differ from each other and from other patches'. Its top has tetrahedra that share an edge, which may be unusually reactive.", "slab's_band_edges_from_the_vacuum_eV": {"r²SCAN+rVV10": {"highest_filled": -4.53, "lowest_empty": -0.76}, "HSE06-D3(BJ)": {"highest_filled": -5.15, "lowest_empty": -0.75}}}}, "precursor_on_the_clean_surfaces": {"W(110)": {"cell": "1.13 nm², 64 atoms before the gas, 3×3 k-points and 540 eV", "whole_molecule": {"held_by": "4 bonds between its Hf and the face's W and 3 bonds between its O and the face's W", "shortest_distances_Å": {"its Hf to the face's W": 2.79, "its O to the face's W": 2.05}, "its_most_stretched_bond": "Hf–O, by 14%", "bader_charge_of_the_bound_molecule_e": -0.52, "binding_energy_eV": {"r²SCAN+rVV10": -3.86, "rev-vdW-DF2": -3.3, "optB88-vdW": -3.37, "spread": "0.56 eV (15%)"}, "vibrations": "calculated", "desorption": {"log10_prefactor_per_second_at_250_C": 23.2, "log10_rate_constant_per_second": {"r²SCAN+rVV10": [-21.8, -13.2, -7.4], "rev-vdW-DF2": [-15.2, -7.9, -2.9], "optB88-vdW": [-16.0, -8.5, -3.5], "spread": [6.6, 5.3, 4.5]}}}, "fastest_reaction_by_r²SCAN+rVV10_at_250_C": {"equation": "HfCp(OMe)₃ → HfC₈H₁₂O₃* + H* + H*, in which further bonds part too", "sort": "scission of one of its C–H bonds", "lengths_at_its_top_Å": {"C–H, parting": 1.32}, "bader_charge_of_the_gas's_atoms_at_its_end_e": -2.83, "barrier_eV": {"r²SCAN+rVV10": 0.56, "rev-vdW-DF2": 0.63, "optB88-vdW": 0.94, "spread": "0.38 eV (68%)"}, "top_eV": {"r²SCAN+rVV10": -3.29, "rev-vdW-DF2": -2.67, "optB88-vdW": -2.44, "spread": "0.85 eV (26%)"}, "reaction_energy_eV": {"r²SCAN+rVV10": -6.22, "rev-vdW-DF2": -5.36, "optB88-vdW": -5.14, "spread": "1.08 eV (17%)"}, "vibrations": "calculated and estimated", "log10_prefactor_per_second_at_250_C": 11.9, "notes_on_the_results": {"doubts": ["Bonds other than its own changed too, and the energies include that."]}}, "log10_rate_of_the_fastest_reaction_per_site_per_second": {"r²SCAN+rVV10": [4.1, 4.1, 4.1], "rev-vdW-DF2": [4.1, 4.1, 4.1], "optB88-vdW": [3.8, 4.1, 4.1], "spread": [0.3, 0.0, 0.0]}, "other_reactions": [{"equation": "HfCp(OMe)₃ → Hf(C₅H₅)(OMe)₂* + OMe*", "r²SCAN+rVV10": {"top_eV": -3.31, "reaction_energy_eV": -4.01}, "notes_on_the_results": {"doubts": ["At 250 °C its product mostly falls back."]}}, {"equation": "HfCp(OMe)₃ → Hf(OMe)₃* + C₅H₅*", "doubts": ["Some of these results are doubtful; see the notes after them."], "r²SCAN+rVV10": {"top_eV": -2.48, "reaction_energy_eV": -4.22}, "notes_on_the_results": {"doubts": ["Its reaction energy is that of a lower form of the product, to which no way was calculated."]}}]}, "Si₃N₄": {"cell": "1.16 nm², 105 atoms before the gas, 1×1 k-points and 540 eV", "whole_molecule": {"held_by": "1 bond between its O and the face's Si, 1 bond between its Hf and the face's N and 2 hydrogen bonds between its O and the face's H", "shortest_distances_Å": {"its O to the face's Si": 1.86, "its Hf to the face's N": 2.36, "its O to the face's H": 2.13}, "its_most_stretched_bond": "Hf–O, by 12%", "bader_charge_of_the_bound_molecule_e": -0.14, "binding_energy_eV": {"r²SCAN+rVV10": -1.32, "rev-vdW-DF2": -1.03, "optB88-vdW": -1.31, "HSE06-D3(BJ)": -1.36, "ωB97M-V": -1.46, "spread": "0.43 eV (33%)"}, "vibrations": "calculated", "desorption": {"log10_prefactor_per_second_at_250_C": 22.6, "log10_rate_constant_per_second": {"r²SCAN+rVV10": [8.5, 11.2, 13.0], "rev-vdW-DF2": [11.9, "at once", "at once"], "optB88-vdW": [8.5, 11.2, 13.0], "HSE06-D3(BJ)": [8.0, 10.8, 12.7], "ωB97M-V": [6.7, 9.8, 11.8], "spread": [5.2, null, null]}}}, "fastest_reaction_by_r²SCAN+rVV10_at_250_C": {"equation": "N–H* + HfCp(OMe)₃ → N–Hf(C₅H₅)(OMe)₂* + MeOH", "sort": "exchange of its OMe with the face's N–H", "lengths_at_its_top_Å": {"N–H, parting": 1.42, "H–O, forming": 1.11, "Hf–N, forming": 2.26}, "barrier_eV": {"r²SCAN+rVV10": 0.7, "rev-vdW-DF2": 0.65, "optB88-vdW": 0.69, "HSE06-D3(BJ)": 0.72, "ωB97M-V": 0.85, "spread": "0.20 eV (29%)"}, "top_eV": {"r²SCAN+rVV10": -0.62, "rev-vdW-DF2": -0.38, "optB88-vdW": -0.62, "HSE06-D3(BJ)": -0.64, "ωB97M-V": -0.61, "spread": "0.26 eV (42%)"}, "reaction_energy_with_the_by_product_in_the_gas_eV": {"r²SCAN+rVV10": -0.13, "rev-vdW-DF2": 0.02, "optB88-vdW": -0.14, "HSE06-D3(BJ)": -0.31, "ωB97M-V": -0.23, "spread": "0.33 eV (254%)"}, "desorption_barrier_of_the_by_product_eV": {"r²SCAN+rVV10": 0.5, "rev-vdW-DF2": 0.4, "optB88-vdW": 0.5, "HSE06-D3(BJ)": 0.35, "ωB97M-V": 0.43, "spread": "0.15 eV (30%)"}, "vibrations": "calculated", "log10_prefactor_per_second_at_250_C": 13.3}, "log10_rate_of_the_fastest_reaction_per_site_per_second": {"r²SCAN+rVV10": [0.8, 0.2, -0.5], "rev-vdW-DF2": [-1.3, -1.9, -2.4], "optB88-vdW": [0.9, 0.3, -0.5], "HSE06-D3(BJ)": [2.1, 0.7, -0.3], "ωB97M-V": [1.6, 0.4, -0.5], "spread": [3.4, 2.6, 2.1]}, "other_reactions": [{"equation": "N–H* + HfCp(OMe)₃ → N–Hf(OMe)₃* + CpH", "r²SCAN+rVV10": {"top_eV": -0.01, "reaction_energy_with_the_by_product_in_the_gas_eV": -0.33}}]}}, "inhibitor_on_the_clean_surfaces": {"W(110)": {"cell": "1.13 nm², 64 atoms before the gas, 3×3 k-points and 540 eV", "whole_molecule": {"held_by": "2 bonds between its O and the face's W and 6 bonds between its C and the face's W", "shortest_distances_Å": {"its O to the face's W": 2.01, "its C to the face's W": 2.2}, "its_most_stretched_bond": "C–O, by 11%", "bader_charge_of_the_bound_molecule_e": -1.36, "binding_energy_eV": {"r²SCAN+rVV10": -3.12, "rev-vdW-DF2": -2.61, "optB88-vdW": -2.42, "spread": "0.70 eV (22%)"}, "vibrations": "calculated", "desorption": {"log10_prefactor_per_second_at_250_C": 20.7, "log10_rate_constant_per_second": {"r²SCAN+rVV10": [-16.9, -9.7, -4.8], "rev-vdW-DF2": [-10.7, -4.7, -0.6], "optB88-vdW": [-8.5, -2.9, 0.9], "spread": [8.4, 6.8, 5.7]}}}, "fastest_reaction_by_r²SCAN+rVV10_at_250_C": {"equation": "Hacac → C₅H₇O₂* + H*, by C–H scission", "doubts": ["Some of these results are doubtful; see the notes after them."], "sort": "scission of one of its C–H bonds", "lengths_at_its_top_Å": {"C–H, parting": 1.46}, "bader_charge_of_the_gas's_atoms_at_its_end_e": -1.91, "barrier_eV": {"r²SCAN+rVV10": 0.19, "rev-vdW-DF2": 0.18, "optB88-vdW": 0.21, "spread": "0.03 eV (16%)"}, "vibrations": "calculated", "log10_prefactor_per_second_at_250_C": 13.2, "notes_on_the_results": {"doubts": ["Its reaction energy is that of a lower form of the product, to which no way was calculated."]}}, "log10_rate_of_the_fastest_reaction_per_site_per_second": {"r²SCAN+rVV10": [5.4, 5.4, 5.3], "rev-vdW-DF2": [5.4, 5.4, 5.3], "optB88-vdW": [5.4, 5.4, 5.3], "spread": [0.0, 0.0, 0.0]}, "other_reactions": [{"equation": "Hacac → acac* + H*, by O–H scission"}]}, "Si₃N₄": {"cell": "1.16 nm², 105 atoms before the gas, 1×1 k-points and 540 eV", "whole_molecule": {"held_by": "2 hydrogen bonds between its O and the face's H", "shortest_distances_Å": {"its O to the face's H": 2.11}, "bader_charge_of_the_bound_molecule_e": 0.0, "binding_energy_eV": {"r²SCAN+rVV10": -0.72, "rev-vdW-DF2": -0.67, "optB88-vdW": -0.85, "HSE06-D3(BJ)": -0.76, "ωB97M-V": -0.76, "spread": "0.18 eV (25%)"}, "vibrations": "calculated", "desorption": {"log10_prefactor_per_second_at_250_C": 17.4, "log10_rate_constant_per_second": {"r²SCAN+rVV10": [10.2, 11.6, 12.5], "rev-vdW-DF2": [10.8, 12.0, 12.9], "optB88-vdW": [8.6, 10.3, 11.4], "HSE06-D3(BJ)": [9.7, 11.2, 12.2], "ωB97M-V": [9.6, 11.1, 12.1], "spread": [2.2, 1.7, 1.5]}}}, "fastest_reaction_by_r²SCAN+rVV10_at_250_C": {"equation": "NH₂* + Hacac → acac* + NH₃ (one of its paths)", "doubts": ["Its top is the highest structure on the lowest way through all that DFT's search calculated, and may be no true saddle.", "Some of these results are doubtful; see the notes after them."], "sort": "condensation of its O–H with the face's N–H group", "lengths_at_its_top_Å": {"O–H, parting": 1.83, "H–N, forming": 1.02, "Si–O, forming": 1.73}, "barrier_eV": {"r²SCAN+rVV10": 1.0, "rev-vdW-DF2": 1.08, "optB88-vdW": 1.03, "HSE06-D3(BJ)": 1.06, "ωB97M-V": 0.92, "spread": "0.16 eV (16%)"}, "reaction_energy_with_the_by_product_in_the_gas_eV": {"r²SCAN+rVV10": -0.43, "rev-vdW-DF2": -0.37, "optB88-vdW": -0.56, "HSE06-D3(BJ)": -0.5, "ωB97M-V": -0.58, "spread": "0.21 eV (49%)"}, "vibrations": "calculated", "log10_prefactor_per_second_at_250_C": 11.9, "notes_on_the_results": {"doubts": ["An approximate top stands in for its transition state, so its rate is rough."]}}, "log10_rate_of_the_fastest_reaction_per_site_per_second": {"r²SCAN+rVV10": [-5.2, -4.3, -3.7], "rev-vdW-DF2": [-6.7, -5.5, -4.7], "optB88-vdW": [-4.1, -3.4, -2.9], "HSE06-D3(BJ)": [-5.5, -4.5, -3.8], "ωB97M-V": [-3.7, -3.1, -2.6], "spread": [3.0, 2.4, 2.1]}, "other_reactions": [{"equation": "Hacac → acac* + H*, by O–H scission, opening one of the face's Si–N bonds", "notes_on_the_results": {"doubts": ["At 250 °C its product mostly falls back."]}}, {"equation": "NH₂* + Hacac → acac* + NH₃ (one of its paths)", "r²SCAN+rVV10": {"reaction_energy_with_the_by_product_in_the_gas_eV": -0.04, "the_same_with_the_product_settled_to_a_lower_form_which_the_rates_do_not_use_eV": -0.2}}]}}, "inhibitor_layers": {"W(110)": {"form": "a layer of C₅H₇O₂ from Hacac, held by C–W and O–W bonds (Hacac → C₅H₇O₂* + ½ H₂)", "molecules_in_the_cell": 4, "molecules_per_nm2": 2.7, "height_Å": 4.1, "bonds_to_the_face": {"C–W": {"for_each_molecule": 4.0, "mean_Å": 2.34}, "O–W": {"for_each_molecule": 4.5, "mean_Å": 2.16}}, "share_of_the_face_hidden_from_above": 0.91, "widest_opening_from_above_Å": 1.3, "widest_opening_with_one_missing_Å": 5.1, "energy_of_adding_the_first_eV": {"r²SCAN+rVV10": -3.42, "rev-vdW-DF2": -3.03, "optB88-vdW": -3.04, "spread": "0.39 eV (11%)"}, "loss_by_H₂O": {"equation": "C₅H₇O₂* + H₂O → Hacac + OH*", "doubts": ["Some of these results are doubtful; see the notes after them."], "top_eV": {"r²SCAN+rVV10": 0.13, "rev-vdW-DF2": 0.26, "optB88-vdW": 0.24, "spread": "0.13 eV (100%)"}, "note": "In r²SCAN+rVV10 its top is crossed far faster than this, and the rate is set by the escape of what leaves.", "reaction_energy_with_the_by_product_adsorbed_eV": {"r²SCAN+rVV10": 0.06, "rev-vdW-DF2": 0.15, "optB88-vdW": 0.13, "spread": "0.09 eV"}, "reaction_energy_with_the_by_product_in_the_gas_eV": {"r²SCAN+rVV10": 2.45, "rev-vdW-DF2": 2.14, "optB88-vdW": 2.11, "spread": "0.34 eV (14%)"}, "the_same_with_the_product_settled_to_a_lower_form_which_the_rates_do_not_use_eV": {"r²SCAN+rVV10": 1.88, "rev-vdW-DF2": 1.63, "optB88-vdW": 1.62, "spread": "0.26 eV (14%)"}, "vibrations": "calculated", "notes_on_the_results": {"doubts": ["The layer is crowded, in that its weakest molecule gains 0.5 eV less than a lone one in r²SCAN+rVV10. Any one molecule's loss can relieve that, so a fast loss may only thin the layer."]}}}, "Si₃N₄": {"form": "a layer of C₅H₇O₂ from Hacac, held by O–Si bonds, in place of some of the face's NH₂ (Hacac + NH₂* → C₅H₇O₂* + NH₃)", "molecules_in_the_cell": 4, "molecules_per_nm2": 3.4, "height_Å": 4.0, "bonds_to_the_face": {"O–Si": {"for_each_molecule": 1.0, "mean_Å": 1.68}}, "hydrogen_bonds": {"the face's N–H to its O": {"for_each_molecule": 1.0, "mean_Å": 2.02}}, "share_of_the_face_hidden_from_above": 0.93, "widest_opening_from_above_Å": 1.2, "widest_opening_with_one_missing_Å": 3.9, "face's_protons_left_in_the_cell": {"N–H": 7}, "energy_of_adding_the_first_eV": {"r²SCAN+rVV10": -0.43, "rev-vdW-DF2": -0.37, "optB88-vdW": -0.56, "HSE06-D3(BJ)": -0.5, "ωB97M-V": -0.58, "spread": "0.21 eV (49%)"}, "notes_on_the_results": {"doubts": ["By r²SCAN+rVV10 this form wouldn't be taken up in 100 s at 100 Pa and then stay for a second, between 100 and 300 °C, so the layer may not form."]}}}, "precursor_on_a_full_layer": {"W(110)": {"cell": "1.48 nm², with 140 atoms in the slab and its layer, 2×2 k-points and a cutoff of 540 eV", "not_searched": ["The clean face's reaction HfCp(OMe)₃ → Hf(OMe)₃* + C₅H₅* wasn't searched here."], "whole_molecule": {"held_by": "no bond or hydrogen bond, going by distances", "shortest_distances_Å": {"its Hf to an inhibitor's H": 2.91}, "height_of_its_Hf_above_the_undisturbed_layer's_highest_heavy_atom_Å": 3.4, "bader_charge_of_the_bound_molecule_e": 0.0, "binding_energy_eV": {"r²SCAN+rVV10": -0.66, "rev-vdW-DF2": -0.55, "optB88-vdW": -0.78, "spread": "0.23 eV (35%)"}, "vibrations": "estimated", "desorption": {"log10_prefactor_per_second_at_250_C": 18.3, "log10_rate_constant_per_second": {"r²SCAN+rVV10": [11.7, 13.0, "at once"], "rev-vdW-DF2": ["at once", "at once", "at once"], "optB88-vdW": [10.3, 11.9, 12.9]}}}, "fastest_reaction_by_r²SCAN+rVV10_at_250_C": {"equation": "HfCp(OMe)₃ → C₈H₁₃HfO₃* + H*, by C–H scission", "doubts": ["Some of these results are doubtful; see the notes after them."], "sort": "scission of one of its C–H bonds", "lengths_at_its_top_Å": {"C–H, parting": 1.54}, "barrier_eV": {"r²SCAN+rVV10": 1.42, "rev-vdW-DF2": 1.51, "optB88-vdW": 1.64, "spread": "0.22 eV (15%)"}, "top_eV": {"r²SCAN+rVV10": 0.75, "rev-vdW-DF2": 0.96, "optB88-vdW": 0.86, "spread": "0.21 eV (28%)"}, "vibrations": "estimated", "log10_prefactor_per_second_at_250_C": 8.2, "notes_on_the_results": {"doubts": ["By r²SCAN+rVV10 at 250 °C its H could return within a second, so its rate holds only if that H is carried off."]}}, "log10_rate_of_the_fastest_reaction_per_site_per_second": {"r²SCAN+rVV10": [-14.2, -12.7, -11.6], "rev-vdW-DF2": [-16.7, -14.8, -13.4], "optB88-vdW": [-15.5, -13.7, -12.5], "spread": [2.5, 2.1, 1.8]}, "other_reactions": [{"equation": "HfCp(OMe)₃ → Hf(C₅H₅)(OMe)₂* + OMe*", "r²SCAN+rVV10": {"top_eV": 1.69}}, {"equation": "[C₅H₇O₂]* + HfCp(OMe)₃ → OMe* + [C₅H₇O₂]Hf(C₅H₅)(OMe)₂*, where the inhibitor's group is in square brackets", "r²SCAN+rVV10": {"top_eV": 1.57}, "notes_on_the_results": {"doubts": ["At 250 °C its product mostly falls back."]}}]}, "Si₃N₄": "It isn't given here, since this layer isn't shown to stay at any of these temperatures, by any of the methods."}, "precursor_on_a_layer_with_one_molecule_missing": {"W(110)": {"cell": "1.48 nm², with 126 atoms in the slab and its layer, 2×2 k-points and a cutoff of 540 eV", "not_searched": ["No further reaction was searched, since in the learned potential the precursor reacts freely with the face itself."], "whole_molecule": {"held_by": "bonding of its C to the face's W", "shortest_distances_Å": {"its C to the face's W": 2.18}, "height_of_its_Hf_above_the_undisturbed_layer's_highest_heavy_atom_Å": 0.9, "bader_charge_of_the_bound_molecule_e": -1.15, "binding_energy_eV": {"r²SCAN+rVV10": -2.23, "rev-vdW-DF2": -1.88, "optB88-vdW": -1.88, "spread": "0.35 eV (16%)"}, "vibrations": "estimated", "desorption": {"log10_prefactor_per_second_at_250_C": 23.0, "log10_rate_constant_per_second": {"r²SCAN+rVV10": [-2.5, 2.4, 5.7], "rev-vdW-DF2": [1.6, 5.7, 8.4], "optB88-vdW": [1.7, 5.8, 8.5], "spread": [4.2, 3.4, 2.8]}}}, "fastest_reaction_by_r²SCAN+rVV10_at_250_C": {"doubts": ["Some of these results are doubtful; see the notes after them."], "sort": "scission of one of its C–H bonds", "lengths_at_its_top_Å": {"C–H, parting": 1.36}, "barrier_eV": {"r²SCAN+rVV10": 0.93, "rev-vdW-DF2": 1.08, "optB88-vdW": 1.22, "spread": "0.29 eV (31%)"}, "top_eV": {"r²SCAN+rVV10": -1.29, "rev-vdW-DF2": -0.8, "optB88-vdW": -0.66, "spread": "0.63 eV (49%)"}, "reaction_energy_eV": {"r²SCAN+rVV10": -3.45, "rev-vdW-DF2": -2.73, "optB88-vdW": -2.6, "spread": "0.85 eV (25%)"}, "vibrations": "estimated", "log10_prefactor_per_second_at_250_C": 10.9, "notes_on_the_results": {"doubts": ["A constrained structure stands in for its transition state, so its rate is rough.", "Its top is a structure with its reacting bonds held near the proposed lengths, since DFT's own scan from there met no smooth crest (a tenth of such scans rose by over 0.2 eV and then fell).", "Other bonds changed too, or an inhibitor was pushed up, and the energies include that."]}}, "log10_rate_of_the_fastest_reaction_per_site_per_second": {"r²SCAN+rVV10": [2.4, 3.7, 3.4], "rev-vdW-DF2": [0.6, 1.0, -0.5], "optB88-vdW": [-1.0, -0.4, -1.6], "spread": [3.4, 4.1, 5.0]}}, "Si₃N₄": "It isn't given here, since this layer isn't shown to stay at any of these temperatures, by any of the methods."}, "comparison": {"about": "These are calculated steps on ideal slabs, and no forecast of whether or where a film grows, even where the methods agree. A rule that we built on such steps called 22 of 50 published cases of selective deposition rightly (44%), where always saying “no selectivity” gets 25. What follows comes from the same states as the rates above. The precursor's uptake is how often an empty site gains it for at least a second. Where the bound molecule stays that long, every collision is assumed to count, less any that a calculated saddle before that state turns back. Otherwise it's the collisions times the chance of its likeliest reaction that leaves its central atom there. It has a range where a product can fall back or carry that atom off, or where the whole molecule, if it ignored its neighbours, would fill most sites but leaves within a second, as the further step that uses that state up takes a second or no time. Where r²SCAN+rVV10 has a by-product leave within that second, its calculated exit is the further step, and gives no range. By our own criterion the inhibitor stays where a lone molecule takes the layer's form within 100 s at 100 Pa, and then can't return to the gas within a second. A form that loses an H to a metal, or an acidic one to a bare metallic nitride's N or a metal's adsorbed O (whose hop to the metal is assumed), stays instead unless it's over 0.2 eV uphill in free energy, with that H adsorbed or gone as H₂ at 0.1 Pa, and always where we lack the H's energy. The layer is then taken to be complete, unless heat removes one of its molecules, or takes one over the top of a scission on a metal (other than a β hydrogen's), within a second, which may only thin it, and the precursor then has no rate. Nor has it where a form that wouldn't last crosses such a top, or loses one of two fragments other than H, sooner than it returns to the gas. Otherwise, where no form stays the surface is taken to be clean, though a few molecules may still break there, and where only another form does, whose layer wasn't calculated, the precursor has no rate. A layer is full by our own cut-off on what a further molecule gains, and a missing molecule's site is as it was before the inhibitor came. Further bonds, cross-links and reactions of a molecule's leftover ligands are left out, and only a few sorts of loss were searched. A form that has given off a by-product is assumed not to return, though on a hydroxylated oxide it might, by taking a neighbouring OH's proton.", "the_inhibitor's_fate": {"W(110)": {"note": "These leave out its decomposition, which has no calculated rate.", "r²SCAN+rVV10": ["stays unless it decomposes", "stays unless it decomposes", "stays unless it decomposes"], "rev-vdW-DF2": ["stays unless it decomposes", "stays unless it decomposes", "stays unless it decomposes"], "optB88-vdW": ["stays unless it decomposes", "stays unless it decomposes", "stays unless it decomposes"]}, "Si₃N₄": {"r²SCAN+rVV10": ["reacts too slowly to stay", "reacts too slowly to stay", "reacts too slowly to stay"], "rev-vdW-DF2": ["reacts too slowly to stay", "reacts too slowly to stay", "reacts too slowly to stay"], "optB88-vdW": ["reacts too slowly to stay", "reacts too slowly to stay", "reacts too slowly to stay"], "HSE06-D3(BJ)": ["reacts too slowly to stay", "reacts too slowly to stay", "reacts too slowly to stay"], "ωB97M-V": ["reacts too slowly to stay", "reacts too slowly to stay", "reacts too slowly to stay"]}}, "log10_of_the_precursor's_uptake_on_W(110)_over_that_on_Si₃N₄": {"without the inhibitor": {"r²SCAN+rVV10": [3.4, 3.9, 4.6], "rev-vdW-DF2": [5.4, 6.0, 6.5], "optB88-vdW": [3.2, 3.8, 4.5], "spread": [2.2, 2.2, 2.0]}}, "at_250_C": {"the inhibitor": "By r²SCAN+rVV10, on W(110) the inhibitor stays unless it decomposes, and on Si₃N₄ it reacts too slowly to stay. On W(110) the layer's form comes from scission of its O–H bond, but a lone molecule mostly reacts by scission of one of its C–H bonds, from which no way to that form was calculated. On W(110) no rate is given for the layer's loss by heat. On Si₃N₄ the inhibitor would react in about 10^4.3 s, so a longer dose or a slightly lower barrier would leave some of it. On Si₃N₄ the inhibitor's own barrier is rough, as its top is no saddle.", "without the inhibitor": "By r²SCAN+rVV10, on W(110) the precursor binds by 3.9 eV and stays, and is assumed to be taken up at every collision, which is an upper limit, as any barrier on its way in is left out. On Si₃N₄ the precursor is taken up by reacting (N–H* + HfCp(OMe)₃ → N–Hf(C₅H₅)(OMe)₂* + MeOH), at about 10^0 s⁻¹. Its calculated uptake is at least tenfold faster on W(110) by all 3 methods. It's over 1 s⁻¹ on both by r²SCAN+rVV10 and optB88-vdW."}}, "run_times": {"about": "Measured hours of all the calculations that this pair draws on, most of which other records share. A card is a GPU.", "programs": ["dft", "dft", "PET-MAD-S 1.6.0", "simple-dftd3 1.7"], "r²SCAN+rVV10": {"core_hours": 1246.45, "card_hours": 0.08}, "rev-vdW-DF2": {"core_hours": 141.4}, "optB88-vdW": {"core_hours": 181.65}, "HSE06-D3(BJ)": {"core_hours": 25.69, "card_hours": 0.1}, "ωB97M-V": {"core_hours": 35.51, "card_hours": 0.18}, "searches, and other runs": {"core_hours": 613.76, "card_hours": 0.29}}}